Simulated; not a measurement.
{"formula": "RbK2NpO5", "space_group": "Immm", "property": "spin–orbit splittings at the band edges", "method": {"name": "r²SCAN with spin–orbit coupling", "program": "dft", "known_error": "In our tests on 11 semiconductors with no atom heavier than tellurium, r²SCAN's split-off energies were typically 5% under the measured ones (in Carrier and Wei, arXiv:cond-mat/0403409), while its gaps are usually too narrow, and its spin splittings have had only one test against measurement (Sakano et al., arXiv:1205.3005)."}, "notes": ["The bands, and so the gap, were made self-consistent with spin–orbit coupling, with no atom moved.", "The crystal has an inversion, which with time reversal keeps every level twofold, so no band's spins are split.", "Coordinates of k are in the reciprocal axes of the conventional cell.", "The remaining notes are on the crystal's structure and ground state.", "Where empty 5f levels set the gap, that in r²SCAN can be far narrower than a hybrid functional's, and we haven't tested it against measurement.", "With spin–orbit coupling a gap in r²SCAN is usually too narrow, so it needn't be nearer the real one than the gap without."], "structure": {"cell": {"a": 4.338, "b": 6.308, "c": 12.246}, "sites": [["Rb", "2a", 0, 0, 0], ["K", "4j", 0.5, 0, 0.2751], ["Np", "2c", 0.5, 0.5, 0], ["O", "2d", 0.5, 0, 0.5], ["O", "8l", 0, 0.2153, 0.3862]], "relaxed_in": "r²SCAN", "starting_structure": "a calculated one from the Alexandria database"}, "values": {"r²SCAN_gap_without_the_coupling_eV": 1.36, "r²SCAN_gap_with_the_coupling_eV": 0.97, "valence_top_at": "near k = (0, 0.33, 1)", "conduction_bottom_at": "zone-boundary point k = (0.5, 0, 0.5)", "valence_spin_splitting_meV": 0, "valence_spin_splitting_coefficient_α_eV_Å": 0, "conduction_spin_splitting_meV": 0, "conduction_spin_splitting_coefficient_α_eV_Å": 0}, "ground_state": {"method": "r²SCAN", "program": "dft", "energy_above_hull_meV_per_atom": 0, "magnetic_order": "none"}, "notes_on_the_results": {"notes": ["Without the coupling, neither edge is a threefold level that lies clear of the other bands, so no split-off energy is given."]}, "run_times": {"this_property": ["r²SCAN+SOC single point with band energies (9 atoms, 72 k-points, with a search for the band edges over many further k-points): 87 s on 16 vCPUs (Intel Xeon)."]}}